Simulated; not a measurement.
{"formula": "La6CoRh2", "space_group": "P2_1/c", "property": "relaxed structure and formation energy", "method": {"name": "r²SCAN", "program": "dft", "known_error": "On alloys and other crystals with few anions or none in our tests, it missed measured formation enthalpies by 0.05 eV per atom and volumes by 1.5% on average. Its competing phases and elements may have used any of our builds. Put on one zero, their energies agreed within 0.13 meV per atom in nine of ten, but about one magnetic run in fifty ended in another state."}, "notes": ["A learned potential took the relaxation's first steps, and DFT finished it. No distortion of lower symmetry was looked for, except any that an order of spins or orbitals brings, so the crystal may be unstable against one.", "The hull is built from a list of measured and predicted phases of these elements, in the same method. Most of those were relaxed by a learned potential and then loosely by DFT, which in a few left the potential's cell as it was.", "In our tests the cohesive energies of 22 transition metals missed by 0.4 eV per atom on average, and a compound carries its elements' errors in proportion.", "The states at the Fermi level are averaged over about 0.1 eV.", "A label such as La1 counts that element's sites, in the structure's order.", "The formation energy is relative to double hcp La, ferromagnetic fcc Co (lower in r²SCAN than its usual form) and fcc Rh.", "Our list of phases has no other structure of this formula, so none was compared.", "r²SCAN puts the magnetic metals Cr, Fe and Co too low in energy beside many of their compounds, so one that has been made can seem unstable, most of all where that element is among its competing phases. In our tests, the formation energies of CoSb, Co₂P, Zr₂Co, HfCo₂, FeGe, FeSi and Cr₃Si lay about 0.1 to 0.2 eV per atom above measured ones, but those of Pt's alloys with Cr or Fe (CrPt₃, FePt, FePt₃ and Fe₃Pt) lay about as far below."], "caution": "Some of these results are doubtful; see the notes after them.", "values": {"formation_energy_eV_per_atom": -0.387, "energy_above_hull_meV_per_atom": 54, "cohesive_energy_eV_per_atom": 4.74, "band_gap_eV": 0.0, "states_at_fermi_level_per_eV_per_atom": 1.01, "unenhanced_sommerfeld_coefficient_mJ_per_K2_per_mol_of_atoms": 2.39, "density_g_per_cm3": 6.81, "volume_Å3_per_atom": 29.76, "magnetic_order": "ferromagnetic", "kind_of_order_is_decided_in_this_method": false, "net_moment_μB_per_formula_unit": 0.34, "dimensions_of_bonding": 3, "is_polar": false, "nearest_neighbours_Å": {"La–Co": 2.62, "La–Rh": 2.83}, "neighbours": {"La1": "1 Co at 2.82 Å, 2 Rh at 2.83 and 2.90 Å and 11 La at 3.81 to 4.21 Å", "La2": "1 Co at 2.78 Å, 2 Rh at 2.88 and 3.15 Å and 11 La at 3.72 to 4.15 Å", "La3": "1 Co at 2.62 Å, 3 Rh (1 at 2.88, 1 at 3.30 and 1 at 3.33 Å) and 9 La at 3.72 to 3.92 Å", "Co": "6 La (2 at 2.62, 2 at 2.78 and 2 at 2.82 Å) [octahedron]", "Rh": "7 La at 2.83 to 3.33 Å"}, "lowest_mixture_of_other_formulas": [{"formula": "La7Rh3", "space_group": "P6_3mc", "share_of_atoms": 0.741, "formation_energy_eV_per_atom": -0.572, "structure_is_from": "the Materials Project"}, {"formula": "LaCo", "space_group": "P6_3/mmc", "share_of_atoms": 0.198, "formation_energy_eV_per_atom": -0.07, "structure_is_from": "our own calculations"}, {"formula": "La4Co", "space_group": "I4_1/amd", "share_of_atoms": 0.062, "formation_energy_eV_per_atom": -0.05, "structure_is_from": "Alexandria"}], "energy_above_that_mixture_meV_per_atom": 54}, "structure": {"cell": {"a": 6.863, "b": 7.419, "c": 12.293, "beta": 121.16}, "sites": [["La", "4e", 0.0788, 0.065, 0.2454], ["La", "4e", 0.2617, 0.6875, 0.0832], ["La", "4e", 0.376, 0.1739, 0.0639], ["Co", "2a", 0, 0, 0], ["Rh", "4e", 0.3213, 0.1102, 0.7814]], "relaxed_in": "r²SCAN", "before_relaxation": {"source": "a calculated one from the Alexandria database", "space_group": "P2_1/c", "cell": {"a": 6.839, "b": 7.472, "c": 12.155, "beta": 121.22}, "sites": [["La", "4e", 0.0842, 0.0572, 0.2469], ["La", "4e", 0.2495, 0.6837, 0.0778], ["La", "4e", 0.3866, 0.1771, 0.0657], ["Co", "2a", 0, 0, 0], ["Rh", "4e", 0.3238, 0.1128, 0.7775]]}}, "notes_on_the_results": {"notes": ["The relaxed crystal is itself among the listed phases, one from Alexandria.", "The magnetic order is undecided, since the lowest states are too close to rank with confidence. DFT often gives a metal weak moments that the real one lacks, so this one's may not be real."]}, "run_times": {"relaxation_and_ground_state": ["The learned potential PET-OMat, first guess at the structure, which DFT may not use (18 atoms): 9 s on 4 vCPUs (AMD EPYC).", "r²SCAN single point (18 atoms, 24 k-points, spin-polarised): 2.6 min on 4 vCPUs (Intel Xeon).", "r²SCAN single point, 13 runs (18 atoms): from 13 s (90 k-points, light settings) to 4.7 min (168 k-points, spin-polarised) on 16 vCPUs, summing to 18 min.", "r²SCAN relaxation (18 atoms, 72 k-points, spin-polarised, 7 steps): 3.4 min on 16 vCPUs (AMD EPYC).", "r²SCAN single point with band energies (18 atoms, 168 k-points, bands at 159 k-points, spin-polarised): 4.2 min on 16 vCPUs (AMD EPYC).", "Together these used 7.0 vCPU-hours."]}}